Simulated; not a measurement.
{"formula": "YMn2Ga4", "space_group": "I4/mmm", "property": "altermagnetism and spin splitting", "method": {"name": "r²SCAN", "program": "dft", "known_error": "Its classing of a given order agreed with a second analysis for all 137 antiferromagnets in our tests, so it is as sure as the calculated order and structure."}, "notes": ["The remaining notes are on the crystal's structure and ground state.", "r²SCAN can give a metal moments that are too large, or that the real one lacks, and can choose the wrong order."], "structure": {"cell": {"a": 6.634, "c": 5.285}, "sites": [["Y", "2a", 0, 0, 0], ["Mn", "4d", 0, 0.5, 0.25], ["Ga", "8h", 0.3045, 0.3045, 0]], "relaxed_in": "r²SCAN", "starting_structure": "a calculated one from the Alexandria database"}, "values": {"is_altermagnet": false, "largest_spin_moment_within_a_sphere_μB": 3.44}, "ground_state": {"method": "r²SCAN", "program": "dft", "energy_above_hull_meV_per_atom": 72, "magnetic_order": "antiferromagnetic"}, "notes_on_the_results": {"notes": ["In the calculated order, spins are parallel out to 2.64 Å, and opposed in all of the Mn–Mn pairs at 4.69 Å and in none at 5.29 Å. The real crystal's pattern can be another.", "It isn't an altermagnet, since a translation takes one spin's atoms to the other's, which makes the two spins' bands the same at every k-point. None of the orders that were searched is one."]}}